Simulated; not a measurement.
{"formula": "Ni2ZnSi", "space_group": "Fm-3m", "property": "Bader charges", "method": {"name": "r²SCAN, with Bader's analysis of the density", "program": "our DFT code", "known_error": "In our tests on over 100 crystals, our DFT code's and VASP's mean charges of an element differed by 0.01 e in the median, and by about 0.3 e at most, in perchlorates, where our DFT code's match a calculation with all the electrons."}, "notes": ["A Bader charge is not an oxidation state: in a salt it's usually smaller, and in an alloy it also counts how the atoms share the space.", "Our own script averages the atoms' charges, and gives any maximum of the density on a bond between two like atoms of a non-metal or metalloid to those atoms.", "Electrons between the atoms, as in an electride, count as an atom's unless the density has a maximum there."], "caution": "The crystal's structure or ground state is in some doubt; see the notes after the results.", "structure": {"cell": {"a": 5.625}, "sites": [["Ni", "8c", 0.25, 0.25, 0.25], ["Zn", "4a", 0, 0, 0], ["Si", "4b", 0.5, 0.5, 0.5]], "relaxed_in": "r²SCAN", "starting_structure": "a calculated one from the Alexandria database"}, "values": {"mean_charges_e": {"Ni": -0.3, "Zn": 0.4, "Si": 0.2}, "mean_basin_volumes_Å3": {"Ni": 11.2, "Zn": 9.9, "Si": 12.1}}, "ground_state": {"method": "r²SCAN", "program": "our DFT code", "energy_above_hull_meV_per_atom": 59, "magnetic_order": "none"}, "notes_on_the_results": {"notes": ["The remaining notes are on the crystal's structure and ground state.", "Another structure of this formula, one from Alexandria in space group P4/mmm, lies 25 meV per atom below the crystal."]}, "run_times": {"this_property": ["Our DFT code, r²SCAN single point with Bader charges (4 atoms, 17×17×17 k-mesh): 10 s on 4 vCPUs (Intel Xeon)."]}}